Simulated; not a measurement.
{"formula": "BaYNiTe3", "space_group": "C2/m", "property": "Bader charges", "method": {"name": "r²SCAN+rVV10, with Bader's analysis of the density", "program": "our DFT code", "known_error": "In our tests on over 100 crystals, our DFT code's and VASP's mean charges of an element differed by 0.01 e in the median, and by about 0.3 e at most, in perchlorates, where our DFT code's match a calculation with all the electrons."}, "notes": ["Sites are numbered by element in the order of the structure's list, and are given only where an element's atoms differ by 0.05 e or more.", "A Bader charge is not an oxidation state: in a salt it's usually smaller, and in an alloy it also counts how the atoms share the space.", "Our own script averages the atoms' charges, and gives any maximum of the density on a bond between two like atoms of a non-metal or metalloid to those atoms.", "Electrons between the atoms, as in an electride, count as an atom's unless the density has a maximum there.", "The values leave out spin–orbit coupling.", "The remaining notes are on the crystal's structure and ground state.", "r²SCAN+rVV10 can give a metal moments that are too large, or that the real one lacks, and can choose the wrong order."], "values": {"mean_charges_e": {"Ba": 1.4, "Y": 1.83, "Ni": 0.14, "Te": -1.12}, "charges_of_unlike_sites_e": {"Te1": -1.07, "Te2": -1.13, "Te3": -1.16}, "mean_basin_volumes_Å3": {"Ba": 27.9, "Y": 15.9, "Ni": 16.3, "Te": 40.9}}, "structure": {"cell": {"a": 14.753, "b": 4.386, "c": 11.304, "beta": 91.44}, "sites": [["Ba", "4i", 0.2526, 0, 0.2543], ["Y", "2a", 0, 0, 0], ["Y", "2c", 0, 0, 0.5], ["Ni", "4i", 0.4699, 0, 0.7597], ["Te", "4i", 0.0676, 0, 0.7514], ["Te", "4i", 0.3616, 0, 0.9367], ["Te", "4i", 0.3648, 0, 0.5661]], "relaxed_in": "r²SCAN+rVV10", "starting_structure": "a calculated one from the Alexandria database"}, "ground_state": {"method": "r²SCAN+rVV10", "program": "our DFT code", "energy_above_hull_meV_per_atom": 79, "magnetic_order": "antiferromagnetic"}, "notes_on_the_results": {"notes": ["The remaining notes are on the crystal's structure and ground state.", "The crystal's relaxation began in space group Cmcm with 12 atoms in the primitive cell, and didn't keep that symmetry."]}, "run_times": {"this_property": ["Our DFT code, r²SCAN+rVV10 single point with Bader charges (24 atoms, 160 k-points, spin-polarised): 7.2 min on 16 vCPUs (Intel Xeon)."]}}